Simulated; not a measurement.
{"formula": "Bi", "space_group": "Pm-3m", "property": "plasma frequency and Fermi velocity", "method": {"name": "r²SCAN+rVV10", "program": "The DFT code and BoltzTraP2 26.3.1", "known_error": "In our tests on 28 metals, its plasma frequencies missed the measured ones by 13% in the median and were mostly too high, most of all in the magnets Fe and FeSn, at 1.7 and 2.6 times the measured."}, "notes": ["BoltzTraP2 interpolated the bands from 568 irreducible k-points. The sums over the Fermi surface are at 300 K, without spin–orbit coupling. The plasma frequency is Drude's, unscreened. All electrons are taken to have one mean free path λ, which isn't calculated. Correlations that make electrons heavier are left out.", "The remaining notes are on the crystal's structure and ground state.", "A measured crystal that otherwise matches it is reported with a distortion to a lower symmetry, which the calculated one lacks."], "values": {"plasma_frequency_eV": 12.01, "rms_fermi_velocity_1e5_m_per_s": 18.8, "resistivity_times_mean_free_path_1e-16_ohm_m2": 6.58}, "structure": {"cell": {"a": 3.233}, "sites": [["Bi", "1a", 0, 0, 0]], "relaxed_in": "r²SCAN+rVV10", "starting_structure": "a calculated one from the Open Quantum Materials Database"}, "ground_state": {"method": "r²SCAN+rVV10", "program": "dft", "energy_above_hull_meV_per_atom": 53, "magnetic_order": "none"}, "notes_on_the_results": {"notes": ["On their own k-mesh, these sums have 0.53 states per eV and atom at the Fermi level.", "The remaining notes are on the crystal's structure and ground state.", "The crystal's relaxation began in space group R-3m with 1 atom in the primitive cell, and ended within 0.03 Å of the higher symmetry of space group Pm-3m.", "The crystal lies 53 meV per atom above another structure of this formula, a measured one (COD 9009658) in space group R-3m."]}, "run_times": {"this_property": ["r²SCAN+rVV10 single point with band energies, 3 runs (1 atom, 1,372 k-points): from 6 s (bands at 226 k-points) to 7 s (bands at 568 k-points) on 4 vCPUs (AMD EPYC), summing to 19 s.", "BoltzTraP2, band interpolation and Boltzmann transport, 2 runs (1 atom, 3 bands): 8 s (568 irreducible k-points) and 9 s (226 irreducible k-points) on 4 vCPUs (AMD EPYC).", "Together these used 2.4 vCPU-minutes."]}}